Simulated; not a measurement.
{"formula": "AgInSeS", "space_group": "I2_12_12_1", "property": "point defect", "of": {"defect": "Se vacancy"}, "method": {"name": "HSE06 supercell at one k-point, with the atoms held where r²SCAN+rVV10 left them after a search in PBEsol, and corrected for its size", "program": "VASP 6.6.1, with our DFT code for the band gap and the permittivities, and pydefect 0.10.1 for the correction", "known_error": "Seven anion vacancies' levels were 0.5 eV from measured ones on average."}, "notes": ["Charges from +2 to −2 were calculated, in a supercell of 48 atoms whose images lie 11.2 Å apart. There, at one mean-value k-point, away from Γ, VASP relaxed 13 defect structures with PBEsol, and then, with r²SCAN+rVV10, the best at each charge that the defect held. A relaxation stops, often at its first step in the second functional, once it is predicted to gain under 4 meV more in the first or 8 meV in the second, and that gain is counted. One that runs out of steps may have up to 50 meV left. The size correction (after Kumagai and Oba) uses a static permittivity taken as 10.3 to 10.7 by axis. In our DFT code's perturbation theory with r²SCAN a polar vibration is too near zero in frequency to fix the permittivity, and that vibration is taken as real and very soft.", "Only the nearest neighbours are listed, so longer bonds may be left out.", "The remaining notes are on the crystal's structure and ground state.", "r²SCAN+rVV10 puts Cu's and Ag's filled d levels too high, so such a compound's gap is typically 0.6 to 1.1 eV too narrow, and can close."], "structure": {"cell": {"a": 5.875, "b": 6.081, "c": 11.544}, "sites": [["Ag", "4c", 0, 0.25, 0.1054], ["In", "4c", 0, 0.25, 0.6253], ["Se", "4a", 0.757, 0, 0.25], ["S", "4b", 0.25, 0.9792, 0]], "relaxed_in": "r²SCAN+rVV10", "starting_structure": "a calculated one from the Materials Project"}, "values": {"host_band_gap_eV": 1.23, "stable_charges": [2, 0], "further_charges_may_be_stable": true, "transition_levels": [{"charges": "+2/0", "above_valence_band_eV": 0.41, "below_conduction_band_eV": 0.82}]}, "ground_state": {"method": "r²SCAN+rVV10", "program": "our DFT code", "energy_above_hull_meV_per_atom": 5, "magnetic_order": "none"}, "notes_on_the_results": {"notes": ["VASP then ran HSE06 on four of the defect's structures and on the perfect cell, with the atoms held. Those are the states that were stable in r²SCAN or might become so, and the hybrid hasn't tested any other charge. The valence-band top is the perfect cell's highest level, moved by r²SCAN's step from its k-point to the true top, and the gap of 1.2 eV is HSE06's by our DFT code.", "As the Fermi level rises through the gap, the defect's charge goes from +2 to 0. (+2/0) lies 0.41 eV above the valence-band top and 0.82 eV below the conduction-band bottom. It takes more than one electron at once, and there the charge +1 lies at most 0.41 eV higher (which is what a free hole adds to the charge of 0), so the size of any negative U isn't known. No negative state was found to be stable in the gap (though the crossing (0/−1) lies only 0.10 eV inside the conduction band).", "Counting from the valence-band top, the study from r²SCAN+rVV10's energies, in the same gap, has (+2/0) at 0.20 eV.", "At a charge of +2, its 2 nearest In (at first 2.58 Å away) move about 0.85 Å outwards, and its 2 nearest Ag (at first 2.67 Å away) move by 0.4 to 0.7 Å outwards. At a charge of 0, one Ag atom nearby moves 1.1 Å towards the site, and then has 2 S at 2.61 to 2.77 Å, 1 Se at 2.84 Å, 1 Ag at 2.87 Å and 2 In at 3.11 Å, while one other Ag atom moves 0.9 Å towards the site."]}, "run_times": {"this_property": ["Our DFT code, r²SCAN single point, 2 runs (8 atoms): 9 s (48 k-points) and 16 s (200 k-points) on 4 vCPUs (AMD EPYC).", "Our DFT code, r²SCAN single point with band energies, 2 runs (8 atoms, 128 k-points): 13 s (bands at 4 k-points) and 28 s (bands at 115 k-points) on 4 vCPUs (AMD EPYC).", "Our DFT code, HSE06 single point with band energies (8 atoms, 75 k-points, bands at 1 k-point): 75 s on 16 vCPUs (AMD EPYC).", "Our DFT code, r²SCAN single point with band energies (8 atoms, 5×5×5 k-mesh, bands at 4 k-points): 16 s on 4 vCPUs (Intel Xeon 6975P-C).", "Our DFT code, r²SCAN DFPT Γ-point phonons, permittivity and Born charges with their ground state (8 atoms, 200 k-points, further k-points of its own for the field's response): 50 s on 16 vCPUs (AMD EPYC).", "Our DFT code, r²SCAN DFPT Γ-point phonons with their ground state (8 atoms, 720 k-points): 64 s on 16 vCPUs (AMD EPYC).", "pydefect, finite-size charge corrections, 20 runs: 2 to 4 s each on 4 vCPUs, summing to 54 s.", "Its runs, timed or not, include those on the perfect crystal, and the semilocal search for the defect's structures."]}}